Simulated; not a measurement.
{"title": "CH₃Cl breaking its C–Cl bond, on bare monoclinic WO₃(001)", "sort": "an etchant's dissociation", "process": "chemical etching, by neutral molecules or atoms in a vacuum, with no ions, light or solvent", "equation": "the surface + CH₃Cl(g) → CH₃ (on 1 O) + Cl (on 1 W)", "notation": "A star marks an atom that is bound to the rest of the solid, a dot a dangling bond, and (g) one molecule or atom in the gas.", "surface": "bare monoclinic WO₃(001).", "molecules": ["CH₃Cl, chloromethane"], "series": [{"series": "A molecule breaks one of its bonds on a bare surface (the surface: bare monoclinic WO₃(001))", "what_changes": "the etchant", "here": "CH₃Cl"}, {"series": "A molecule breaks one of its bonds on a bare surface (the etchant: CH₃Cl)", "what_changes": "the surface and its site", "here": "bare monoclinic WO₃(001)"}], "method": {"slab": "The slab was cut from the bulk crystal, with 4 layers of octahedra, of which the lowest 2 are held. Half of the outer W keep their upright O. Its back is bare and relaxed. For this record DFT relaxed all but the 64 held atoms of the slab's 128 (W₃₂O₉₆), in a periodic cell of 10.42 by 10.42 Å at 90° (1.08 nm²) that is 32.5 Å high.", "dft": "Plane-wave PAW DFT, with a cutoff of 540 eV (around which the plane waves fade out), a 2×2 mesh of k-points shifted from Γ by 0.5 and 0.5 of a step, Gaussian smearing of 0.01 eV and a dipole correction. Each gas is one molecule in a box, at the same cutoff. Structures were converged on r²SCAN+rVV10's own forces, to 0.03 eV/Å unless a doubt says otherwise, by our optimiser, in which a learned potential only chooses the next point. Each energy is then a single point with a search for lower electronic states, magnetic ones included. The values in HSE06-D3(BJ), rev-vdW-DF2, RPBE and ωB97M-V are such single points on r²SCAN+rVV10's structures, and not those methods' own minima or saddles. RPBE has no dispersion term, so can put a state that dispersion binds, as it does a large adsorbed molecule, far too high.", "search": "Paths were searched with the potential PET-MAD (PET-MAD-S 1.6, learned from r²SCAN without spin), with D3(BJ) added. From 9 choices of reacting atoms it relaxed 112 poses with the bonds half made, tried to climb from 16 of them to saddles, and drove the bonds from 10 other starts, and found 19 paths, repeats included. 3 of the lowest paths were then tried in DFT. The record gives one that runs downhill from the gas if there is one, and otherwise the lowest, preferring those without side reactions. Each saddle has a negative curvature in DFT, and was followed down on both sides. A lower path, or another reaction altogether, may exist. Any barrier between the gas and the path's start wasn't searched for in DFT. Beside those counts, a second search from 40 new starts, with another learned potential, offered DFT no further path. The lowest product was sought from poses of the whole gas, and then by 425 relaxations in another learned potential, with the fragments set down at random sites or as in like cases' products. DFT relaxed 4 of the forms that those searches gave. The times that are listed leave out those searches' runs on the potentials.", "zero_point_terms": "They are harmonic, from the vibrations of 13 atoms at and around the reacting bonds, with all the others held.", "warnings": "The optimiser's points go through the program's interface for dynamics, which can warn of a trajectory's energy whenever the search jumps to an unrelated structure. A real change of electronic state at a given structure shows against its single point, and is then listed as a doubt."}, "known_errors": ["This sort of step hasn't been checked against measurements. Where 17 saddles from the same search were set against experiments, mostly for small molecules on silicon and metals, r²SCAN+rVV10's energy from the gas was off by 0.38 eV on average (70% of their mean size), and too low in 16.", "In a random 44 steps with a whole barrier, a harder search from another seed moved that by a mean 0.04 eV (3%), and lowered no highest saddle by over 0.05 eV, but in two it found only a barrier 0.3 or 0.5 eV (5 or 48%) higher. Of eight with a partial or stray path, it lowered one by 1.05 eV (75% of those barriers' mean). Of 11 with no barrier, it gave a saddle in one. ", "Energies are electronic ones, extrapolated to no smearing, with no zero-point, thermal or entropy terms and no spin–orbit coupling. They hold for this slab and coverage, and the slab's size wasn't varied for this case.", "The usual search tries only some starts, at nearby pairs of sites, so for a dissociation it can miss a much easier route, such as an attack from another side or by a farther atom."], "doubts": ["The crystal's relaxed lattice is up to 2.5% from the measured one (Acta Cryst. B 25, 1420), and the slab's W planes lie 3 to 4% further apart than in that relaxed crystal."], "reacting_bonds": {"mechanism_searched": "One C–Cl bond parts. The halves were drawn towards open atoms of the surface, but are free to end anywhere, or to part further.", "site_and_mechanism": "with Cl drawn to W and C to O", "bonds_to_break": ["Cl133–C129"], "pairs_that_the_search_drew_together": ["W107–Cl133", "O128–C129"]}, "outcome": "One saddle was found on the path.", "values": [{"quantity": "barrier", "definition": "The energy of the saddle less that of the path's start.", "eV": {"r²SCAN+rVV10": 1.69, "HSE06-D3(BJ)": 2.13, "rev-vdW-DF2": 1.64, "RPBE": 1.92, "ωB97M-V": 1.93}, "agreement": "The slab's 4 methods with dispersion span 0.49 eV, or 29% of r²SCAN+rVV10's value.", "zero_point_term_to_add_eV": {"r²SCAN+rVV10": -0.01}}, {"quantity": "saddle's energy from the gas", "definition": "The energy of the saddle less that of the reactants apart. It's negative where the saddle lies below the gas's level.", "eV": {"r²SCAN+rVV10": 0.95, "HSE06-D3(BJ)": 1.44, "rev-vdW-DF2": 1.05, "RPBE": 2.1, "ωB97M-V": 1.23}, "agreement": "The slab's 4 methods with dispersion agree on the sign, and span 0.49 eV, or 52% of r²SCAN+rVV10's value. RPBE, without dispersion, has the same sign as r²SCAN+rVV10.", "zero_point_term_to_add_eV": {"r²SCAN+rVV10": 0.04}}, {"quantity": "reverse barrier", "definition": "The energy of the saddle less that of the path's end.", "eV": {"r²SCAN+rVV10": 1.38, "HSE06-D3(BJ)": 1.54, "rev-vdW-DF2": 1.31, "RPBE": 1.29, "ωB97M-V": 1.48}, "agreement": "The slab's 4 methods with dispersion span 0.23 eV, or 17% of r²SCAN+rVV10's value.", "zero_point_term_to_add_eV": {"r²SCAN+rVV10": -0.03}}, {"quantity": "largest rise", "definition": "Each method's own largest rise from one state to a later one, between the reactants and the products, among the states that it calculated. In r²SCAN+rVV10 it's from the path's start to the saddle.", "eV": {"r²SCAN+rVV10": 1.69, "HSE06-D3(BJ)": 2.13, "rev-vdW-DF2": 1.64, "RPBE": 2.1, "ωB97M-V": 1.93}, "agreement": "The slab's 4 methods with dispersion span 0.49 eV, or 29% of r²SCAN+rVV10's value.", "zero_point_term_to_add_eV": {"r²SCAN+rVV10": -0.01}}, {"quantity": "adsorption energy", "definition": "The energy of the path's start less that of the reactants apart. It's negative where the gas binds, before it reacts. Only places near the reacting sites were searched.", "eV": {"r²SCAN+rVV10": -0.73, "HSE06-D3(BJ)": -0.68, "rev-vdW-DF2": -0.59, "RPBE": 0.17, "ωB97M-V": -0.7}, "agreement": "The slab's 4 methods with dispersion agree on the sign, and span 0.14 eV, or 19% of r²SCAN+rVV10's value. RPBE, without dispersion, has the opposite sign to r²SCAN+rVV10.", "zero_point_term_to_add_eV": {"r²SCAN+rVV10": 0.05}}, {"quantity": "reaction energy", "definition": "The energy of the path's end less that of the reactants apart. It's negative where the step releases energy. The product is the minimum in which this path ends, and may not be the lowest.", "eV": {"r²SCAN+rVV10": -0.42, "HSE06-D3(BJ)": -0.1, "rev-vdW-DF2": -0.25, "RPBE": 0.81, "ωB97M-V": -0.25}, "agreement": "The slab's 4 methods with dispersion agree on the sign, and span 0.32 eV, or 76% of r²SCAN+rVV10's value. RPBE, without dispersion, has the opposite sign to r²SCAN+rVV10.", "zero_point_term_to_add_eV": {"r²SCAN+rVV10": 0.08}}], "rate_constants": {"about": "log₁₀ of rates in s⁻¹ over one saddle at one site, by harmonic transition-state theory. Each takes its method's energies, and r²SCAN+rVV10's quantum vibrations of the atoms that the zero-point terms cover, with those under 50 cm⁻¹ raised to that. The spread is that of the methods with dispersion. It isn't the whole error, since tunnelling, other paths, anharmonic motion and the other atoms' entropy are left out. None is given where a barrier is too low for the theory, or from a molecule that the method binds by under 3kT. They haven't been checked against measurements, and aren't rates of growth or etching.", "tables": [{"of": "From the gas over the saddle. It's for a free site and an ideal gas at 1 Torr, and holds while adsorbed molecules mostly desorb again. None is given where they would mostly fill the site.", "rates": [{"celsius": 25, "log10_per_second": {"r²SCAN+rVV10": null, "HSE06-D3(BJ)": -24.4, "rev-vdW-DF2": -17.9, "RPBE": -35.5, "ωB97M-V": -20.8}}, {"celsius": 250, "log10_per_second": {"r²SCAN+rVV10": -8.8, "HSE06-D3(BJ)": -13.5, "rev-vdW-DF2": -9.8, "RPBE": -19.8, "ωB97M-V": -11.5}, "spread_in_decades": 4.7}, {"celsius": 600, "log10_per_second": {"r²SCAN+rVV10": -4.7, "HSE06-D3(BJ)": -7.5, "rev-vdW-DF2": -5.3, "RPBE": -11.3, "ωB97M-V": -6.3}, "spread_in_decades": 2.8}]}, {"of": "From the path's start over the saddle. The molecule can desorb instead, so this doesn't rank gases by how readily they react.", "rates": [{"celsius": 25, "log10_per_second": {"r²SCAN+rVV10": -16.5, "HSE06-D3(BJ)": -23.9, "rev-vdW-DF2": -15.7, "RPBE": null, "ωB97M-V": -20.6}, "spread_in_decades": 8.2}, {"celsius": 250, "log10_per_second": {"r²SCAN+rVV10": -4.3, "HSE06-D3(BJ)": -8.5, "rev-vdW-DF2": -3.9, "RPBE": null, "ωB97M-V": -6.6}, "spread_in_decades": 4.6}, {"celsius": 600, "log10_per_second": {"r²SCAN+rVV10": 2.2, "HSE06-D3(BJ)": -0.3, "rev-vdW-DF2": 2.5, "RPBE": null, "ωB97M-V": 0.8}, "spread_in_decades": 2.8}]}, {"of": "Backwards from the path's end over the saddle.", "rates": [{"celsius": 25, "log10_per_second": {"r²SCAN+rVV10": -10.6, "HSE06-D3(BJ)": -13.3, "rev-vdW-DF2": -9.5, "RPBE": -9.2, "ωB97M-V": -12.4}, "spread_in_decades": 3.8}, {"celsius": 250, "log10_per_second": {"r²SCAN+rVV10": -0.8, "HSE06-D3(BJ)": -2.3, "rev-vdW-DF2": -0.1, "RPBE": 0.0, "ωB97M-V": -1.8}, "spread_in_decades": 2.2}, {"celsius": 600, "log10_per_second": {"r²SCAN+rVV10": 4.5, "HSE06-D3(BJ)": 3.6, "rev-vdW-DF2": 4.9, "RPBE": 5.0, "ωB97M-V": 3.9}, "spread_in_decades": 1.3}]}]}, "notes": ["A separate search over sites and conformers found no product of this equation alone that lies more than 0.05 eV below this path's.", "HSE06-D3(BJ)'s values are less sure, since the program warned of the surface before the step, the path's start, the saddle and the path's end (dispersion reference change).", "D3's coefficients for W switch near these structures, by a step of about 0.15 eV for each such atom, so HSE06-D3(BJ)'s values, and any that build on them, are less sure."], "states": {"about": "All of these are r²SCAN+rVV10's, unless a key names another method. An atom's number is its place in the cell, and a bonded neighbour is any atom within about 1.3 times the sum of the covalent radii, which at a saddle can be a mere contact. Energies count from the surface before the step, with any arriving gas far away. An imaginary wavenumber is from DFT's curvature along a direction that the optimiser's model gave, so its size is a lower limit. Stiff vibrations are the harmonic ones above 1300 cm⁻¹, of the atoms around the reacting bonds alone. A slab's gap and edges are those of the whole thin slab at its k-points, surface states and underside included, so they aren't the material's own. Those points omit Γ, so they can overstate even the slab's gap, and serve only to compare states. Where a molecule has no bound empty level, its LUMO is a state of its box. The dipole is the whole cell's, and is positive where its positive end is on top.", "in_order": [{"state": "the surface before the step", "is": "a minimum", "bonded_neighbours_Å": {"W107": "O95 1.73, O101 1.85, O121 1.87, O105 1.90, O123 1.92", "O128": "W116 1.69"}, "bader_charges_e": {"W107": 3.13, "O128": -0.79}, "gap_eV": {"r²SCAN+rVV10": 2.05, "HSE06-D3(BJ)": 2.95}, "band_edges_from_the_vacuum_eV": {"r²SCAN+rVV10": {"highest_filled": -8.37, "lowest_empty": -6.32}, "HSE06-D3(BJ)": {"highest_filled": -9.12, "lowest_empty": -6.17}}, "dipole_e_Å": -0.01}, {"state": "the arriving gas", "is": "a molecule of CH₃Cl", "lengths_Å": {"Cl133–C129": 1.78}, "stiff_vibrations_per_cm": [1375, 1478, 1479, 3071, 3168, 3169], "bonded_neighbours_Å": {"C129": "H132 1.09, H131 1.09, H130 1.09, Cl133 1.78", "Cl133": "C129 1.78"}, "bader_charges_e": {"C129": 0.17, "Cl133": -0.3}, "homo_lumo_gap_eV": {"r²SCAN+rVV10": 7.02, "HSE06-D3(BJ)": 7.53}}, {"state": "the path's start", "is": "a minimum", "energy_eV": -0.73, "lengths_Å": {"Cl133–C129": 1.8, "W107–Cl133": 2.85, "O128–C129": 3.23}, "stiff_vibrations_per_cm": [1375, 1463, 1467, 3085, 3190, 3201], "bonded_neighbours_Å": {"W107": "O95 1.73, O101 1.86, O105 1.89, O121 1.89, O123 1.93, Cl133 2.85", "O128": "W116 1.69", "C129": "H132 1.08, H131 1.08, H130 1.08, Cl133 1.80", "Cl133": "C129 1.80, W107 2.85"}, "bader_charges_e": {"W107": 3.13, "O128": -0.83, "C129": 0.14, "Cl133": -0.28, "sum over the atoms from the gas": 0.08}, "gap_eV": {"r²SCAN+rVV10": 2.06, "HSE06-D3(BJ)": 2.96}, "dipole_e_Å": 0.33}, {"state": "the saddle", "is": "a saddle", "energy_eV": 0.95, "lengths_Å": {"Cl133–C129": 2.43, "W107–Cl133": 2.66, "O128–C129": 1.9}, "imaginary_wavenumber_per_cm": 566, "stiff_vibrations_per_cm": [1391, 1439, 3142, 3312, 3392], "bonded_neighbours_Å": {"W107": "O95 1.75, O101 1.86, O105 1.89, O121 1.91, O123 1.94, Cl133 2.66", "O128": "W116 1.76", "C129": "H131 1.07, H132 1.07, H130 1.08", "Cl133": "W107 2.66"}, "bader_charges_e": {"W107": 3.13, "O128": -0.86, "C129": 0.17, "Cl133": -0.54, "sum over the atoms from the gas": 0.0}, "gap_eV": {"r²SCAN+rVV10": 1.48, "HSE06-D3(BJ)": 2.24}, "dipole_e_Å": 0.18}, {"state": "the path's end", "is": "a minimum", "energy_eV": -0.42, "lengths_Å": {"Cl133–C129": 3.79, "W107–Cl133": 2.42, "O128–C129": 1.42}, "stiff_vibrations_per_cm": [1458, 1467, 1484, 3008, 3097, 3131], "bonded_neighbours_Å": {"W107": "O95 1.78, O105 1.83, O101 1.87, O123 1.94, O121 2.03, Cl133 2.42", "O128": "C129 1.42, W116 1.82", "C129": "H131 1.09, H132 1.09, H130 1.09, O128 1.42", "Cl133": "W107 2.42"}, "bader_charges_e": {"W107": 3.12, "O128": -1.06, "C129": 0.52, "Cl133": -0.58, "sum over the atoms from the gas": 0.11}, "gap_eV": {"r²SCAN+rVV10": 1.34, "HSE06-D3(BJ)": 2.09}, "dipole_e_Å": 0.14}]}, "structures": {"about": "Positions in Å of the reacting groups and the atoms that hold them, with the vacuum along +z. The minima and saddles are r²SCAN+rVV10's. The slab is periodic in its plane, so two bonded atoms may be printed a cell apart.", "the path's start": "O95 9.07 6.15 17.78; O101 10.86 7.32 19.57; O105 10.58 4.69 19.63; W107 9.41 6.16 19.48; W116 6.80 8.78 20.15; O121 8.28 7.57 20.05; O123 8.02 4.97 20.07; O128 6.50 8.71 21.82; C129 9.26 7.54 23.01; H130 9.76 7.66 23.96; H131 9.51 8.36 22.34; H132 8.19 7.42 23.11; Cl133 9.91 6.03 22.28", "the saddle": "O95 9.14 6.13 17.79; O101 10.91 7.30 19.56; O105 10.58 4.63 19.57; W107 9.45 6.15 19.51; W116 6.82 8.81 20.07; O121 8.29 7.62 19.90; O123 7.98 5.00 20.03; O128 6.65 8.60 21.80; C129 7.96 7.43 22.53; H130 7.77 7.43 23.59; H131 8.72 8.09 22.16; H132 7.55 6.64 21.94; Cl133 9.87 5.98 22.13", "the path's end": "O95 9.17 6.12 17.77; O101 10.94 7.29 19.48; O105 10.65 4.57 19.50; W107 9.55 6.04 19.51; W116 6.96 8.76 19.93; O121 8.31 7.61 19.83; O123 8.00 4.96 19.94; O128 6.54 8.50 21.69; C129 6.22 7.45 22.58; H130 5.15 7.25 22.50; H131 6.45 7.78 23.59; H132 6.81 6.57 22.33; Cl133 9.72 6.16 21.92"}, "run_times": ["search for the step's paths with the learned potential PET-MAD and D3(BJ) (133 atoms): 2,651 s on 16 vCPUs (AMD EPYC).", "starts for a second search with the learned potential PET-MAD and D3(BJ) (133 atoms): 684 s on 8 vCPUs (AMD EPYC).", "searches for saddles and their ends with a learned potential, and not DFT (133 atoms): 53 s on one shared H100.", "r²SCAN+rVV10 relaxation, with the learned potential PET-MAD choosing the steps, 9 runs (128 to 133 atoms): 140 to 653 s each on 16 vCPUs (AMD EPYC, AMD EPYC 9755, Intel Xeon).", "r²SCAN+rVV10 single point, with a search for lower electronic states, 12 runs (128 to 133 atoms): 256 to 728 s each on 16 vCPUs (AMD EPYC, AMD EPYC 9755, Intel Xeon).", "r²SCAN+rVV10 relaxation of a molecule in the DFT code, with the learned potential PET-MAD choosing the steps (5 atoms): 13 s on 8 vCPUs (AMD EPYC).", "r²SCAN+rVV10 single point of a molecule in the DFT code, with a search for lower electronic states (5 atoms): 18 s on 8 vCPUs (AMD EPYC).", "r²SCAN+rVV10 search for saddles and their ends in the DFT code, with the learned potential PET-MAD choosing the steps (133 atoms): 1,566 s on 16 vCPUs (AMD EPYC).", "rev-vdW-DF2 single point of a molecule in the DFT code, with a search for lower electronic states (5 atoms): 14 s on 8 vCPUs (AMD EPYC).", "RPBE single point of a molecule in the DFT code, with a search for lower electronic states (5 atoms): 7 s on 8 vCPUs (AMD EPYC).", "HSE06-D3(BJ) single point of a molecule in the DFT code, with a search for lower electronic states (5 atoms): 18 s on 8 vCPUs (AMD EPYC).", "ωB97M-V single point of a molecule in the DFT code, with a search for lower electronic states (5 atoms): 40 s on 8 vCPUs (AMD EPYC).", "rev-vdW-DF2 single point, with a search for lower electronic states (128 atoms): 111 s on 16 vCPUs (AMD EPYC).", "RPBE single point, with a search for lower electronic states (128 atoms): 262 s on 16 vCPUs (Intel Xeon).", "HSE06-D3(BJ) single point, with a search for lower electronic states (128 atoms): 33 s on one H100.", "ωB97M-V single point, with a search for lower electronic states (128 atoms): 148 s on one H100.", "rev-vdW-DF2 single points on 3 structures in the DFT code, with a search for lower electronic states (133 atoms): 872 s on 16 vCPUs (Intel Xeon).", "RPBE single points on 3 structures in the DFT code, with a search for lower electronic states (133 atoms): 438 s on 16 vCPUs (AMD EPYC).", "HSE06-D3(BJ) single points on 3 structures in the DFT code, with a search for lower electronic states (133 atoms): 118 s on one H100.", "ωB97M-V single points on 3 structures in the DFT code, with a search for lower electronic states (133 atoms): 313 s on one H100.", "r²SCAN+rVV10 force constants by finite differences in the DFT code, 4 runs (128 to 133 atoms): 795 to 3,290 s each on 16 vCPUs (AMD EPYC, Intel Xeon).", "r²SCAN+rVV10 force constants by finite differences in the DFT code (5 atoms): 79 s on 8 vCPUs (AMD EPYC)."]}